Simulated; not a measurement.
{"formula": "K2NaPuF6", "space_group": "P2_1/c", "property": "magnetic ground state among collinear orders", "method": {"name": "r²SCAN", "program": "dft", "known_error": "On compounds of Ce, Yb and the actinides in our tests, it told rightly whether a magnet has a net moment or is an antiferromagnet in 29 of 41, and gave moments to 30 of 43 that have no magnetic order."}, "notes": ["The moments are spins alone, and a site's is that within a sphere whose radius is about 0.4 of its atom's shortest bond.", "The values with spin–orbit coupling rest on a further run, with no atom moved and the spins started along c. All the others leave it out. A small change in an actinide's spin doesn't show that the coupling matters little.", "A partly filled 5f shell has several states in r²SCAN, and a calculation can end in one that is up to 0.1 eV per atom above the lowest, with another gap and another ranking of the magnetic orders.", "The moments on plutonium are the spins alone, without the orbital moment, which opposes the spin and is usually as large or larger. The real moments on plutonium, and their order, may be quite different, or they may vanish. With five 5f electrons plutonium's real moment is about 1 μB at most, and with six it is zero, so a larger spin here doesn't mean a larger real moment.", "This is the lowest state found from eight collinear starts.", "r²SCAN puts the filled 5f levels of plutonium too high and the empty ones too low, so the real gap may be much wider than r²SCAN's, as it was by 1.5 to 2 eV in our tests of three dioxides.", "With spin–orbit coupling a gap in r²SCAN is usually too narrow, so it needn't be nearer the real one than the gap without."], "caution": "Some of these results are doubtful; see the notes after them.", "structure": {"cell": {"a": 6.15, "b": 6.349, "c": 10.672, "beta": 124.16}, "sites": [["K", "4e", 0.2312, 0.0499, 0.7496], ["Na", "2a", 0, 0, 0], ["Pu", "2d", 0.5, 0, 0.5], ["F", "4e", 0.1549, 0.2067, 0.4449], ["F", "4e", 0.2422, 0.7127, 0.4464], ["F", "4e", 0.3487, 0.043, 0.2486]], "relaxed_in": "r²SCAN", "starting_structure": "a calculated one from the Alexandria database"}, "values": {"magnetic_order": "ferromagnetic", "kind_of_order_is_decided_in_this_method": false, "net_moment_μB_per_formula_unit": 5.0, "magnetisation_T": 0.34, "site_moments_μB": {"Pu": 4.36}, "with_spin_orbit": {"sizes_of_spin_moments_μB": {"Pu": 4.22}, "net_spin_moment_μB_per_formula_unit": 4.86}, "without_it_on_the_same_k_points": {"sizes_of_spin_moments_μB": {"Pu": 4.36}, "net_spin_moment_μB_per_formula_unit": 5.0}}, "ground_state": {"method": "r²SCAN", "program": "dft", "energy_above_hull_meV_per_atom": 48}, "notes_on_the_results": {"notes": ["The lowest orders that were compared lie within 1 meV per magnetic atom of each other, so in this method the crystal would order only below about 10 K, if at all, unless other pairs of spins couple more strongly.", "The magnetic order is undecided, since the lowest states are too close to rank with confidence. One of them has opposed spins and no net moment, and the values are for another."]}}